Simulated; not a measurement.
{"compound": "Cr(C7H5F3)(CO)3", "formula": "C10H5CrF3O3", "g_per_mol": 282.1, "ligands_with_charges_guessed_from_their_bond_lengths": {"C7H5F3": "FC(F)(F)c1ccccc1, bound by 6 C", "CO": "[C-]#[O+], bound by 1 C"}, "crystal": "The start is a measured structure (at 100 K, Zeller et al., 2004, doi:10.1107/S1600536804009584; COD 2203582). As it's used here, it's in P2_1/c and is made of molecules, with 4 C10H5CrF3O3 in a primitive cell.", "method": "Plane-wave PAW DFT in VASP 6.6.1, at 520 eV, without spin–orbit coupling. rev-vdW-DF2 relaxed the crystal, with its cell and in its starting symmetry unless a mode at Γ proved clearly unstable, and the free molecule. r²SCAN-D4, r²SCAN+rVV10 and, in all but the dearest crystals, PBE0-D4 are single points on those structures. The compound is taken to stay this crystal and to evaporate whole: melting, other crystal forms, the loss of a ligand and decomposition weren't calculated, so a value doesn't show that it can be sublimed. Each molecule is in a cube that keeps it over 9 Å from its images, with a dipole correction. The crystal's k-mesh is 3×2×2 for its energies, in a primitive cell of 6.4×11.5×13.9 Å. PBE0's exact exchange is cut off at 7 Å in both phases. No larger or smaller molecule was tried in the vapour. Every method shares rev-vdW-DF2's harmonic vibrations. The crystal has no thermal expansion or disorder, which overstates the entropy of sublimation and the pressure. The gas is ideal, with one conformer and any mirror image. Above its melting point the real pressure is the liquid's, which is lower. The vibrations come from finite differences, of 0.007 Å in the gas and 0.007 Å in the crystal, in a cell of 176 atoms at one k-point, with Phonopy and no dipole–dipole correction. Imaginary modes count as real, and none as under 8 cm⁻¹. By our own approximation, each group that can turn has a weak further spring, so that its entropy tends to a free rotor's and doesn't grow without limit.", "known_errors": ["In a check against measurements, rev-vdW-DF2 met our marks for enthalpies and temperatures, but missed our mark for changes between like compounds. They're mostly halides, carbonyls, cyclopentadienyls and β-diketonates, with no amide or alkoxide. Some vibrations, single points and gases' shapes were redone after its first scores.", "On 69 measured crystals the enthalpy's mean error was 13% in rev-vdW-DF2, 13% in r²SCAN-D4, 19% in r²SCAN+rVV10 and 11% in PBE0-D4, with biases of +8%, +3%, +17% and +3%. Part of that is the measurements', as two of one compound differ by 13% on average, in the 39 that have several. In rev-vdW-DF2 the change between 92 like pairs was off by 14 kJ/mol (81% of its mean size), with the right sign in 40 of the 53 changes of 10 kJ/mol or more.", "On 29, the kelvins at which a measured pressure is reached were off by 8%, 12%, 8% and 12%, in that order of methods, and the pressures by a mean 1.0, 1.6, 1.0 and 1.7 powers of ten. For the 16 metal-organics, hypothetical packings included, log10 of the calculated pressure over the measured one averaged +1.2, +1.9, +0.1 and +2.4, and 9 M(acac)3's entropies of sublimation were 12 to 20% too high, which r²SCAN+rVV10's high enthalpies offset.", "Hypothetical packings were off by 24% in 25 enthalpies and 15% in 6 temperatures, in rev-vdW-DF2. The worst temperature, ZrBr4's, was off by -44%.", "A second DFT program, our DFT code, repeated 44 early crystals' static energies on the same structures. It differed by a mean 1.5% in r²SCAN+rVV10, but was always lower in rev-vdW-DF2: by 4 to 7% for compounds with carbon, and by up to 18% for halides.", "In small crystals, 680 eV (six tested) or finer grids (five) moved the static energies by 0.6% at most. Another 3 Å on the least vacuum and the mesh's least repeat (eleven) moved them by up to 0.3%, or 2% in SbI3. A larger cell for the vibrations moved six crystals' entropies by up to 1.6%, and their lowest optical modes by up to 7%, but in 39 whose first cell had forces of over 0.04 eV/Å it moved the entropy by up to 6%, and in 17 of those a low mode by 10 to 58%. ", "For a random 30 early molecules of over 35 atoms, a longer search of the gas's shapes, from another seed, gained at most 0.6 kJ/mol (0.3% of the static energy). "], "spin": {"net_unpaired_electrons": "0", "about": "No other spin of the crystal's own molecule was calculated."}, "sublimation": [{"change": "Cr(C7H5F3)(CO)3, crystal → Cr(C7H5F3)(CO)3, gas", "static_energy_kJ_per_mol": {"rev-vdW-DF2": 101.2, "r²SCAN-D4": 100.9, "r²SCAN+rVV10": 113.9, "PBE0-D4": 95.9, "range": "18.0 kJ/mol, 17% of their mean size"}, "enthalpy_at_298_K_kJ_per_mol": {"rev-vdW-DF2": 95.1, "r²SCAN-D4": 94.8, "r²SCAN+rVV10": 107.8, "PBE0-D4": 89.8, "range": "18.0 kJ/mol, 19% of their mean size"}, "entropy_at_298_K_and_1_bar_J_per_mol_K": 225, "zero_point_change_kJ_per_mol": -4.0}], "vapour_pressure_over_the_crystal": {"°C": [25, 75, 125], "log10_Pa": {"r²SCAN-D4": [0.2], "r²SCAN+rVV10": [-2.1, 0.6, 2.6], "PBE0-D4": [1.1, 3.3, 5.0]}, "K_at_which_it_is_133_Pa_(1_Torr)": {"rev-vdW-DF2": 339, "r²SCAN-D4": 338, "r²SCAN+rVV10": 385, "PBE0-D4": 320, "range": "65 K, 19% of their mean size"}}, "parts_of_the_first_static_energy_kJ_per_mol": {"parting_the_rigid_molecules_in_rev-vdW-DF2": 105.5, "their_relaxing_in_the_gas_in_rev-vdW-DF2": -4.2, "the_D4_term_of_r²SCAN-D4": 50.9, "the_D4_term_of_PBE0-D4": 86.2}, "in_rev-vdW-DF2": {"mean_bonds_Å": {"measured": {"Cr–C": 2.091}, "relaxed_crystal": {"Cr–C": 2.085}, "gas": {"Cr–C": 2.079}}, "crystal": {"density_g_per_cm3": 1.853, "short_contacts_between_molecules_Å": {"O···H": 2.34, "O···C": 3.01, "F···H": 2.43, "Cr···F": 4.06}, "lowest_optical_modes_at_Γ_cm-1": "24 26 30 36 38 39 41 42 42 42 42 45", "space_group": "P2_1/c", "hall_symbol": "-P 2ybc", "cell_Å_and_degrees": [6.364, 11.45, 15.033, 90.0, 112.62, 90.0], "fractional_sites": "Cr 0.2957 0.8131 0.1280; F 0.6465 0.6414 0.9362; F 0.8142 0.7726 0.8791; F 0.9918 0.6094 0.9423; O 0.6277 0.6150 0.1657; O 0.6805 0.9724 0.2399; O 0.3871 0.8709 0.9516; C 0.4998 0.6932 0.1508; C 0.5300 0.9104 0.1960; C 0.3493 0.8483 0.0203; C 0.8509 0.6943 0.9522; C 0.1407 0.8557 0.2338; C 0.0355 0.9266 0.1507; C 0.1443 0.7335 0.2249; C 0.9382 0.8748 0.0591; C 0.0501 0.6808 0.1323; C 0.9473 0.7512 0.0497; H 0.2232 0.8968 0.3042; H 0.0359 0.0214 0.1581; H 0.2303 0.6793 0.2881; H 0.8591 0.9285 0.9949; H 0.0623 0.5867 0.1251"}, "gas": {"Cr(C7H5F3)(CO)3": {"search": "The learned potential OrbMol-v2 relaxed 32 shaken starts, with any groups turned, and no other isomer tried. DFT relaxed the shape that it has in the crystal's start, and the potential's lowest. The second ended lower, by 0.3 kJ/mol. One ring was then turned halfway to its next atom and it was relaxed again, which gained under 0.3 kJ/mol, if anything.", "ligand_atoms_at_bonding_distance": "Cr has 9 C", "dipole_D": 5.42, "symmetry_within_0.3_Å": {"symmetry_number": 1, "is_chiral": true}, "lowest_modes_cm-1": "2i 34 59 81 82 94 118 141 187 244 293 312", "structure_Å": "Cr 0.542 -0.638 -0.353; F -2.609 2.468 0.483; F -1.884 1.029 1.973; F -0.539 2.593 1.201; O 2.925 0.911 0.622; O 2.415 -2.890 -1.026; O 0.308 -1.791 2.414; C 2.001 0.307 0.244; C 1.689 -2.015 -0.761; C 0.398 -1.345 1.339; C -1.521 1.715 0.853; C -0.307 -0.917 -2.360; C -1.270 -1.360 -1.417; C 0.222 0.392 -2.293; C -1.643 -0.509 -0.355; C -0.155 1.240 -1.223; C -1.100 0.803 -0.261; H 0.036 -1.598 -3.140; H -1.657 -2.377 -1.462; H 0.975 0.720 -3.008; H -2.326 -0.863 0.417; H 0.300 2.225 -1.119"}}}, "doubts": ["Some of these results are doubtful; see the notes after them."], "notes_on_the_results": {"doubts": ["Free Cr(C7H5F3)(CO)3 wasn't fully relaxed, and has a force of 0.02 eV/Å.", "Free Cr(C7H5F3)(CO)3 has 1 mode under 15 cm⁻¹ in size. Unless it's only a group's turning, such a mode swings too far in the harmonic model, and each may overstate the pressure two to four times."]}, "run_times": ["r²SCAN single point on a molecule, to choose its spin, in VASP (22 atoms): 55 s on 16 vCPUs (AMD EPYC).", "rev-vdW-DF2 relaxation of a crystal and its cell in VASP (88 atoms): 3,181 s on 16 vCPUs (AMD EPYC).", "rev-vdW-DF2 force constants of a crystal by finite differences in VASP, 4 runs (176 atoms): 5,092 to 6,241 s each on 16 vCPUs (AMD EPYC).", "phonons and free energies from the force constants, in Phonopy (88 atoms): 5 s on 4 vCPUs (AMD EPYC).", "single points on a crystal, up to r²SCAN+rVV10, in VASP (88 atoms): 778 s on 16 vCPUs (Intel Xeon).", "single points on a crystal, up to PBE0, in VASP (88 atoms): 9,353 s on 32 vCPUs (AMD EPYC).", "rev-vdW-DF2 single point on a molecule in its crystal's shape, in VASP (22 atoms): 296 s on 16 vCPUs (Intel Xeon).", "a search of a molecule's shapes, with the learned potential OrbMol-v2 (22 atoms): 51 s on 8 vCPUs (Intel Xeon).", "rev-vdW-DF2 relaxation of a molecule in VASP, 3 runs (22 atoms): 907 to 1,794 s each on 16 vCPUs (AMD EPYC).", "rev-vdW-DF2 force constants of a molecule by finite differences in VASP, 2 runs (22 atoms): 1,964 to 2,304 s each on 16 vCPUs (AMD EPYC).", "single points on a molecule, up to r²SCAN+rVV10, in VASP (22 atoms): 359 s on 16 vCPUs (AMD EPYC).", "single points on a molecule, up to PBE0, in VASP (22 atoms): 177 s on 16 vCPUs (AMD EPYC)."]}